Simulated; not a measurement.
{"formula": "CaAgFeF6", "space_group": "P4_2nm", "property": "lattice thermal conductivity", "of": {"temperature_K": 600}, "method": {"name": "the phonons' Boltzmann equation by relaxation times, with three-phonon and isotope scattering but none by spins, and wave-like tunnelling between branches, on forces from r²SCAN+U", "program": "The DFT code and phono3py 4.13, with our own scripts for the force constants", "known_error": "In our tests near 300 K, some in PBEsol, crystals that were too anharmonic for this method or had imaginary modes came out at 0.3 to 4 times the measured value."}, "notes": ["The crystal is taken as perfectly ordered, and any mixing of its elements on one kind of site, as in a solid solution, would usually lower the conductivity, and greatly if their masses differ widely.", "The forces are those of the antiferromagnetic state that was calculated, at 0 K. Heat that the spins carry is left out, and so is their scattering of phonons. That scattering would lower the lattice's part, above all where the spins are disordered. In our test at 300 K, MnF₂, MnO and MnTe, and NiO and Fe₂O₃ with a U, came out at 0.7 to 1.4 times their measured conductivities, but Cr₂O₃ at 3.4 times.", "An element's sites are numbered in the order in which the structure lists them.", "The remaining notes are on the crystal's structure and ground state.", "In our tests on five chlorides and bromides, the gap in r²SCAN with a U was up to 1.5 eV too narrow. We have tested no fluoride, whose gap may be several eV too narrow.", "r²SCAN+U can choose the wrong magnetic order, or give one to a crystal that really has none."], "caution": "Some of these results are doubtful; see the notes after them.", "structure": {"cell": {"a": 5.105, "c": 10.158}, "sites": [["Ag", "2a", 0, 0, 0], ["Ca", "2a", 0, 0, 0.3273], ["Fe", "2a", 0, 0, 0.6643], ["F", "4c", 0.1744, 0.1744, 0.5167], ["F", "4c", 0.1922, 0.1922, 0.799], ["F", "4c", 0.2317, 0.2317, 0.1763]], "relaxed_in": "r²SCAN+U (U = 2.5 eV on Fe)", "starting_structure": "a calculated one from the Alexandria database"}, "values": {"conductivity_W_per_m_K": null}, "ground_state": {"method": "r²SCAN+U", "program": "dft", "energy_above_hull_meV_per_atom": 40, "magnetic_order": "antiferromagnetic"}, "notes_on_the_results": {"notes": ["The conductivity isn't settled, since the fitted force constants give imaginary phonons, among them one of 5i cm⁻¹ at M (in the Brillouin zone of P4_2nm), moving the atoms mostly perpendicular to c, with 58% of its kinetic energy on Ag and 32% on F (12% on F3 and 10% on F2), which may be the fit's error or a real instability.", "With the imaginary modes simply left out, phono3py gives 1.0 W/(m K) at 600 K, as a mean over directions, with principal values from 0.90 to 1.1. That is by relaxation times and tunnelling, and without four-phonon scattering. It may be far off, and counts as no value. In our test in DFT, five real crystals with modes of up to 110i cm⁻¹ came out at 0.3 to 1.9 times their measured conductivities.", "Its harmonic spectrum, by frozen waves, leaves it unsettled whether any mode is imaginary. The lowest came out at 9i cm⁻¹ at M."]}, "run_times": {"this_property": ["Drawing of randomly displaced supercells: 3 s on 4 vCPUs (AMD EPYC).", "r²SCAN+U single point, 44 runs (spin-polarised): from 27 s (144 atoms, 2 k-points) to 2.9 min (180 atoms, 6 k-points) on 16 vCPUs, summing to 42 min.", "PBEsol+U single point (36 atoms, 32 k-points, spin-polarised): 26 s on 4 vCPUs (AMD EPYC).", "PBEsol+U single point (36 atoms, 75 k-points, spin-polarised): 22 s on 16 vCPUs (AMD EPYC).", "PBEsol+U relaxation (36 atoms, 32 k-points, spin-polarised, 5 steps): 16 s on 16 vCPUs (Intel Xeon).", "PBEsol+U single point with band energies, 2 runs (36 atoms, 75 k-points, spin-polarised): 44 s (bands at 24 k-points) and 47 s (bands at 30 k-points) on 16 vCPUs (AMD EPYC).", "PBEsol+U DFPT permittivity and Born charges with their ground state (36 atoms, 75 k-points, further k-points of its own for the field's response, spin-polarised): 86 s on 16 vCPUs (AMD EPYC).", "phono3py, harmonic phonons, after a fit of force constants to given forces (18 atoms, 405 q-points): 53 s on 16 vCPUs (AMD EPYC).", "phono3py, phonon Boltzmann transport by relaxation times with three-phonon scattering, after a fit of force constants to given forces (18 atoms, 405 q-points): 1.7 min on 16 vCPUs (AMD EPYC).", "Together these used 13 vCPU-hours."]}}